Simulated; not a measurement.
{"formula": "Mn3Sn2Ge", "space_group": "P6/mmm", "property": "magnetic ground state among collinear orders", "method": {"name": "r²SCAN", "program": "dft", "known_error": "On metals of V to Ni other than oxides and halides in our tests, it told rightly whether a magnet has a net moment or is an antiferromagnet in 82 of 96, made strong magnets' net moments 14% too large on average, and gave moments to 13 of 22 that have no magnetic order. Its competing phases and elements may have used one too. Put on one zero, their energies agreed within 0.13 meV per atom in nine of ten, but about one magnetic run in fifty ended in another state."}, "notes": ["The moments are spins alone, and a site's is that within a sphere whose radius is about 0.4 of its atom's shortest bond.", "The values with spin–orbit coupling rest on a further run, with no atom moved and the spins started along c. All the others leave it out.", "Moments that are too large can reverse the polarisation's sign, as they do in iron.", "r²SCAN puts grey tin, the reference for Sn, about 0.1 eV per atom too far below white tin, the metal (against the real difference in Mehl et al., arXiv:2010.07168). So a metal's formation energy can be about 0.1 eV too high for each Sn atom, as our fit to measured intermetallics also finds, with a wide scatter. That changes its energy above the hull only where elemental Sn is a competing phase.", "In our tests r²SCAN made most magnetic metals' net moments too large, a few by over half. A weak moment can be several times too large, and even a large one may not be real."], "caution": "Some of these results are doubtful; see the notes after them.", "structure": {"cell": {"a": 5.199, "c": 4.619}, "sites": [["Mn", "3f", 0.5, 0, 0], ["Sn", "2d", "1/3", "2/3", 0.5], ["Ge", "1a", 0, 0, 0]], "relaxed_in": "r²SCAN", "starting_structure": "a calculated one from the Open Quantum Materials Database"}, "values": {"magnetic_order": "ferromagnetic", "kind_of_order_is_decided_in_this_method": true, "net_moment_μB_per_formula_unit": 7.52, "magnetisation_T": 0.81, "site_moments_μB": {"Mn": 2.76, "Sn": -0.12, "Ge": -0.27}, "spin_polarisation_at_fermi_level_percent": -26, "with_spin_orbit": {"sizes_of_spin_moments_μB": {"Mn": 2.78, "Ge": 0.27}, "net_spin_moment_μB_per_formula_unit": 7.57}, "without_it_on_the_same_k_points": {"sizes_of_spin_moments_μB": {"Mn": 2.78, "Ge": 0.27}, "net_spin_moment_μB_per_formula_unit": 7.57}, "list_of_orders": [{"order": "parallel spins", "energy_meV_per_magnetic_atom": 0}, {"order": "spins opposed in none of the Mn–Mn pairs at 2.60 Å and half at 4.62 Å", "energy_meV_per_magnetic_atom": 14.2}, {"order": "spins opposed in none of the Mn–Mn pairs at 2.60 Å and all at 4.62 Å", "energy_meV_per_magnetic_atom": 19.6}, {"order": "spins opposed in 1/3 of the Mn–Mn pairs at 2.60 Å and none at 4.62 Å", "energy_meV_per_magnetic_atom": 21}]}, "ground_state": {"method": "r²SCAN", "program": "dft", "energy_above_hull_meV_per_atom": 91}, "notes_on_the_results": {"notes": ["By their coarse meshes of k-points, the list's energies can be several meV off.", "The polarisation is averaged over about 0.1 eV, and is negative since it favours the minority spin.", "This is the lowest state found from ten collinear starts. The list's distances and energies, per Mn, are from rougher runs with fewer k-points, on the structure relaxed from parallel spins. With the two compared states relaxed and with the full k-points, the best other state (spins opposed in 1/3 of the pairs at 2.60 Å and none at 4.62 Å) lies 7.3 meV per Mn higher. The list leaves out further states, from +37 up.", "The best other state, which lay at +21 meV per Mn in the rougher runs, has relaxed into a structure that differs from the ground state's by a strain of up to 1.6% and shifts of up to 0.07 Å. A start with parallel spins that is relaxed from there reaches no clearly lower form."]}}